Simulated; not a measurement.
{"formula": "S", "space_group": "C222_1", "property": "spin–orbit splittings at the band edges", "method": {"name": "r²SCAN with spin–orbit coupling", "program": "dft", "known_error": "In our tests on 11 semiconductors with no atom heavier than tellurium, r²SCAN's split-off energies were typically 5% under the measured ones (in Carrier and Wei, arXiv:cond-mat/0403409), while its gaps are usually too narrow, and its spin splittings have had only one test against measurement (Sakano et al., arXiv:1205.3005)."}, "notes": ["The bands, and so the gap, were made self-consistent with spin–orbit coupling, with no atom moved.", "Coordinates of k are in the reciprocal axes of the conventional cell.", "The remaining notes are on the crystal's structure and ground state.", "Another structure of this formula, a measured one (COD 9011362) in space group Fddd, made of separate S₈ molecules, lies 29 meV per atom below the crystal.", "The gap in r²SCAN+rVV10 is typically 20 to 30% too narrow, by our tests."], "structure": {"cell": {"a": 5.243, "b": 7.916, "c": 4.771}, "sites": [["S", "8c", 0.1697, 0.0977, 0.1583]], "relaxed_in": "r²SCAN+rVV10", "starting_structure": "a calculated one from the Alexandria database"}, "values": {"r²SCAN_gap_without_the_coupling_eV": 1.85, "r²SCAN_gap_with_the_coupling_eV": 1.84, "valence_top_at": "near k = (0.43, 0, 0)", "conduction_bottom_at": "near k = (0.06, 0, 0)", "valence_spin_splitting_meV": 1, "conduction_spin_splitting_meV": 5, "conduction_spin_splitting_coefficient_α_eV_Å": "under 0.05"}, "measured": ["Measured on S (Fddd): band gap 2.6 eV (300 K).", "Measured on S (Fddd): band gap 2.65 eV (298 K).", "Measured on S (orthorhombic, Fddd): band gap 2.6 eV."], "ground_state": {"method": "r²SCAN+rVV10", "program": "dft", "energy_above_hull_meV_per_atom": 29, "magnetic_order": "none"}, "notes_on_the_results": {"notes": ["Without the coupling, neither edge is a threefold level that lies clear of the other bands, so no split-off energy is given.", "Spins at the valence edge: the band's two branches lie 1.1 meV apart. The edge is a valley away from the k-points at which time reversal makes them meet, so it has no linear coefficient.", "Spins at the conduction edge: the band's two branches lie 4.8 meV apart. The edge lies 0.067 Å⁻¹ from Γ, where time reversal makes them meet, and 1.9 meV lower than the band there. Near Γ they have no splitting that is linear in k, or one with a coefficient under 0.05 eV Å. The fit gives about 0.036, which is too small to be resolved here."]}, "run_times": {"this_property": ["r²SCAN single point, 2 runs (4 atoms): 4 s (90 k-points) and 8 s (392 k-points) on 4 vCPUs (Intel Xeon).", "r²SCAN single point with band energies, 3 runs (4 atoms, 90 k-points): from 6 s (bands at 17 k-points) to 9 s (bands at 109 k-points) on 4 vCPUs (Intel Xeon), summing to 22 s.", "r²SCAN+SOC single point with band energies (4 atoms, 90 k-points, with a search for the band edges over many further k-points): 6 s on 16 vCPUs (AMD EPYC).", "Together these used 3.9 vCPU-minutes."]}}